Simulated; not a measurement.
{"formula": "C15H11BrF3NO2S", "space_group": "P2_1", "property": "effective masses", "method": {"name": "r²SCAN+rVV10 without spin–orbit coupling or phonons, as the bare bands' conductivity masses, averaged over each edge's carriers at 300 K", "program": "The DFT code and BoltzTraP2 26.3.1"}, "notes": ["A carrier's mass is the harmonic mean over directions.", "The distance to the next band is the least at one k-point, among the states within 0.1 eV of the edge.", "A density-of-states mass gives the effective density of states at 300 K, and can lie under the conductivity mass where a band isn't parabolic.", "Values are capped at 50 mₑ. A heavier mass is only rough, and the interpolation's noise can make it far too light.", "Coordinates of k are in the reciprocal axes of the conventional cell.", "The remaining notes are on the crystal's structure and ground state.", "In a crystal of molecules, the gap in r²SCAN+rVV10 was typically 35 to 45% narrower than by G₀W₀ in our tests."], "caution": "Some of these results are doubtful; see the notes after them.", "values": {"electron_mass_mₑ": 4.9, "electron_masses_by_direction_mₑ": {"along a": 2.4, "along b": 5.4, "normal to the ab plane": "over 50"}, "electron_density_of_states_mass_mₑ": 4.6, "effective_density_of_conduction_states_at_300_K_per_cm3": 2.5e+20, "conduction_bottom_at": "zone-boundary point k = (0.5, 0, 0)", "distance_to_the_next_conduction_band_eV": 0.0, "hole_mass_mₑ": "over 50", "hole_masses_by_direction_mₑ": {"along b": 49, "at 4° from the normal to the bc plane": "over 50", "at 4° from c": "over 50"}, "hole_density_of_states_mass_mₑ": 20, "effective_density_of_valence_states_at_300_K_per_cm3": 2.3e+21, "valence_top_at": "near k = (0.22, 0.01, −0.58)", "distance_to_the_next_valence_band_eV": 0.0}, "structure": {"cell": {"a": 5.665, "b": 10.05, "c": 13.38, "beta": 100.89}, "sites": [["C", "2a", 0.0083, 0, 0.3414], ["C", "2a", 0.0335, 0.967, 0.1675], ["C", "2a", 0.0713, 0.3427, 0.8337], ["C", "2a", 0.0721, 0.0476, 0.253], ["C", "2a", 0.0961, 0.3748, 0.6583], ["C", "2a", 0.1414, 0.2955, 0.7458], ["C", "2a", 0.2598, 0.1619, 0.7431], ["C", "2a", 0.3194, 0, 0.0645], ["C", "2a", 0.3291, 0.1418, 0.6398], ["C", "2a", 0.3435, 0.3647, 0.259], ["C", "2a", 0.402, 0.3443, 0.5549], ["C", "2a", 0.3993, 0.7837, 0.5999], ["C", "2a", 0.4201, 0.3321, 0.4451], ["C", "2a", 0.4425, 0.8017, 0.7072], ["C", "2a", 0.4648, 0.7338, 0.3766], ["H", "2a", 0.0435, 0.0581, 0.4111], ["H", "2a", 0.1014, 0.2836, 0.9028], ["H", "2a", 0.1375, 0.0832, 0.7582], ["H", "2a", 0.1554, 0.1441, 0.2505], ["H", "2a", 0.2358, 0.7404, 0.5575], ["H", "2a", 0.3229, 0.7692, 0.7566], ["H", "2a", 0.3577, 0.0376, 0.6237], ["H", "2a", 0.3334, 0.6828, 0.4126], ["H", "2a", 0.3701, 0.7749, 0.3046], ["H", "2a", 0.4193, 0.1553, 0.8035], ["H", "2a", 0.4579, 0.4437, 0.5835], ["O", "2a", 0.0903, 0.0171, 0.0765], ["O", "2a", 0.1262, 0.1844, 0.5631], ["N", "2a", 0.1468, 0.3268, 0.5634], ["S", "2a", 0.1908, 0.3988, 0.3556], ["Br", "2a", 0.2031, 0.408, 0.1248], ["F", "2a", 0.344, 0.0606, 0.9787], ["F", "2a", 0.3767, 0.8709, 0.0577], ["F", "2a", 0.4802, 0.0521, 0.1411]], "relaxed_in": "r²SCAN+rVV10", "starting_structure": "a measured one from the Crystallography Open Database"}, "ground_state": {"method": "r²SCAN+rVV10", "program": "dft", "energy_above_hull_meV_per_atom": 357, "magnetic_order": "none"}, "notes_on_the_results": {"notes": ["Electrons, whose edge lies at the zone-boundary point k = (0.5, 0, 0): 2.40 mₑ along a, 5.42 along b and 83 normal to the ab plane, with a harmonic mean of 4.89. Their density-of-states mass, with all bands and valleys, is 4.63 mₑ. At the edge's own wavevector, the next band lies 0.13 eV higher. Among the states within 0.1 eV of the edge, that vertical distance falls to zero.", "Holes, whose edge lies at a point near k = (0.22, 0.01, −0.58): 49.0 mₑ along b, 80 at 4° from the normal to the bc plane and 220 at 4° from c, with a harmonic mean of 80. Their density-of-states mass, with all bands and valleys, is 20.3 mₑ. At the edge's own wavevector, the next band lies 0.04 eV lower. Among the states within 0.1 eV of the edge, that vertical distance falls to zero.", "HSE06 puts the valence top at zone-boundary point k = (0.5, 0, 0), so the holes' masses may differ from these."], "on_the_method": {"known_error": "We have no test on crystals of molecules or on bands as narrow as its electrons' and holes', whose masses depend strongly on the functional, and whose real carriers often hop as small polarons."}}, "run_times": {"this_property": ["r²SCAN+rVV10 single point with band energies, 6 runs (68 atoms, 16 k-points): from 24 s (bands at 1 k-point) to 4.7 min (bands at 320 k-points) on 16 vCPUs (Intel Xeon), summing to 16 min.", "BoltzTraP2, band interpolation and Boltzmann transport (68 atoms, 8 bands, 229 irreducible k-points): 4 s on 4 vCPUs (Intel Xeon).", "Together these used 4.3 vCPU-hours."]}}